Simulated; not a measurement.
{"formula": "W11MoO36", "space_group": "Pmmm", "property": "effective masses", "method": {"name": "r²SCAN without spin–orbit coupling or phonons, as the bare bands' conductivity masses, averaged over each edge's carriers at 300 K", "program": "The DFT code and BoltzTraP2 26.3.1"}, "notes": ["A carrier's mass is the harmonic mean over directions.", "The distance to the next band is the least at one k-point, among the states within 0.1 eV of the edge.", "Spin–orbit coupling on its heavy atoms can change the masses markedly.", "The calculated cell is nearly 4 copies of a smaller one. That folds the bands, so the next band can be the same one, brought from another wavevector."], "caution": "Some of these results are doubtful; see the notes after them.", "structure": {"cell": {"a": 3.796, "b": 7.382, "c": 25.565}, "sites": [["W", "1a", 0, 0, 0], ["W", "2r", 0, 0.5, 0.2501], ["W", "4u", 0, 0.2501, 0.3751], ["W", "4u", 0, 0.25, 0.125], ["Mo", "1c", 0, 0, 0.5], ["O", "1b", 0.5, 0, 0], ["O", "1d", 0.5, 0, 0.5], ["O", "2q", 0, 0, 0.1429], ["O", "2q", 0, 0, 0.3572], ["O", "2r", 0, 0.5, 0.1071], ["O", "2r", 0, 0.5, 0.3931], ["O", "2t", 0.5, 0.5, 0.2501], ["O", "4u", 0, 0.1779, 0.4464], ["O", "4u", 0, 0.1787, 0.0536], ["O", "4u", 0, 0.3214, 0.1965], ["O", "4u", 0, 0.3212, 0.3036], ["O", "4v", 0.5, 0.2501, 0.3752], ["O", "4v", 0.5, 0.25, 0.125]], "relaxed_in": "r²SCAN", "starting_structure": "a calculated one from the Materials Project"}, "values": {"electron_mass_mₑ": 0.4, "electron_masses_by_direction_mₑ": {"along a": 0.2, "along c": 0.57, "along b": 1.7}, "electron_density_of_states_mass_mₑ": 0.88, "effective_density_of_conduction_states_at_300_K_per_cm3": 2.1e+19, "distance_to_the_next_conduction_band_eV": 0.02, "hole_mass_mₑ": 2.4, "hole_masses_by_direction_mₑ": {"along a": 1.2, "along b": 4.9, "along c": 5.1}, "hole_density_of_states_mass_mₑ": 5.7, "effective_density_of_valence_states_at_300_K_per_cm3": 3.4e+20, "distance_to_the_next_valence_band_eV": 0.0}, "ground_state": {"method": "r²SCAN", "program": "dft", "energy_above_hull_meV_per_atom": 53, "magnetic_order": "none"}, "notes_on_the_results": {"notes": ["The gap of these bands, 0.84 eV, is well under HSE06's with spin–orbit coupling, 1.55, so a light band's mass is probably too light.", "The remaining notes are on the crystal's structure and ground state.", "At its size, the gap in r²SCAN is typically 20 to 40% too narrow, by our tests, and can be under half the real one."], "on_the_method": {"known_error": "These bands' gap is far from HSE06's, which our tests don't cover, and a light band's mass can then be off by a factor of two or more."}}, "run_times": {"this_property": ["r²SCAN single point with band energies, 6 runs (48 atoms, 36 k-points): from 35 s (bands at 28 k-points) to 2.2 min (bands at 320 k-points) on 16 vCPUs (AMD EPYC), summing to 9.3 min.", "BoltzTraP2, band interpolation and Boltzmann transport (48 atoms, 20 bands, 612 irreducible k-points): 13 s on 4 vCPUs (AMD EPYC).", "Together these used 2.5 vCPU-hours."]}}